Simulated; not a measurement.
{"formula": "Sn4GeSe6", "space_group": "Cc", "property": "Mössbauer parameters", "of": {"nucleus": "119Sn"}, "method": {"name": "r²SCAN+rVV10", "program": "dft", "known_error": "In our tests its isomer shifts missed 27 measured ones by 0.12 mm/s on average, and its splittings were typically a quarter off, and too large for tin(II)."}, "notes": ["The parameters are for atoms at rest. Velocities are for the γ ray of 23.87 keV. The splitting has the sign of eQVzz, for the excited level's tabulated quadrupole moment Q of −132 mb (Stone, IAEA, INDC(NDS)-0833, 2021). A site's number counts its element's sites in the structure's order.", "The isomer shift is against CaSnO₃ or SnO₂, from the density at the nucleus by a straight line that is fitted to the measured shifts of 27 sites. How well it ranks similar crystals hasn't been tested.", "Spin–orbit coupling is left out, which can move the gradients at and beside Sn. In our tests it moved some heavy elements' by next to nothing, and Bi's in Bi₂Se₃ by over half.", "Where the asymmetry is near 1, the signs and Vzz's axis say little."], "caution": "The crystal's structure or ground state is in some doubt; see the notes after the results.", "structure": {"cell": {"a": 17.235, "b": 7.024, "c": 13.089, "beta": 121.99}, "sites": [["Sn", "4a", 0, 0.0887, 0], ["Sn", "4a", 0.0021, 0.3666, 0.2712], ["Sn", "4a", 0.1756, 0.1656, 0.7965], ["Sn", "4a", 0.3183, 0.2919, 0.1978], ["Ge", "4a", 0.2515, 0.2339, 0.5793], ["Se", "4a", 0.0197, 0.2426, 0.8204], ["Se", "4a", 0.0912, 0.25, 0.5125], ["Se", "4a", 0.146, 0.2043, 0.2083], ["Se", "4a", 0.2843, 0.4983, 0.5037], ["Se", "4a", 0.3055, 0.0321, 0.0262], ["Se", "4a", 0.3461, 0.2341, 0.792]], "relaxed_in": "r²SCAN+rVV10", "starting_structure": "a calculated one from the Alexandria database"}, "values": {"sites": {"Sn1": {"isomer_shift_mm_per_s": 3.3, "quadrupole_splitting_mm_per_s": 1.38, "Vzz_1e21_V_per_m2": -15.0, "asymmetry": 0.82, "Vzz_axis": "at 22° to its shortest bond (to Se)"}, "Sn2": {"isomer_shift_mm_per_s": 3.6, "quadrupole_splitting_mm_per_s": 0.42, "Vzz_1e21_V_per_m2": -4.73, "asymmetry": 0.67, "Vzz_axis": "at 53° to its shortest bond (to Se)"}, "Sn3": {"isomer_shift_mm_per_s": 3.58, "quadrupole_splitting_mm_per_s": 0.52, "Vzz_1e21_V_per_m2": -6.09, "asymmetry": 0.41, "Vzz_axis": "at 23° to its shortest bond (to Se)"}, "Sn4": {"isomer_shift_mm_per_s": 3.52, "quadrupole_splitting_mm_per_s": 1.04, "Vzz_1e21_V_per_m2": -12.4, "asymmetry": 0.23, "Vzz_axis": "at 18° to its shortest bond (to Se)"}}, "mean_isomer_shift_mm_per_s": 3.5}, "ground_state": {"method": "r²SCAN+rVV10", "program": "dft", "energy_above_hull_meV_per_atom": 110, "magnetic_order": "none"}, "notes_on_the_results": {"notes": ["By Löwdin's projections, Sn1's valence shell holds 1.81 s and 1.82 p electrons, of which the p orbital along the axis of Vzz holds 0.71 electrons, and the two across it 0.55 each on average; Sn3's valence shell holds 1.86 s and 1.77 p electrons, of which the p orbital along the axis of Vzz holds 0.62 electrons, and the two across it 0.58 each on average; Sn4's valence shell holds 1.86 s and 1.75 p electrons, of which the p orbital along the axis of Vzz holds 0.65 electrons, and the two across it 0.55 each on average. These counts move charge from anions to cations, so they compare only between sites with like neighbours, and to about 0.03 electron. In our tests an imbalance of under 0.2 electron followed the gradient poorly. In a few test crystals an s electron was worth about +3.6 mm/s of shift, and a p electron −0.4.", "The remaining notes are on the crystal's structure and ground state.", "The crystal's relaxation moved far from the starting structure.", "At its size, the gap in r²SCAN+rVV10 is typically 20 to 40% too narrow, by our tests, and can be under half the real one."]}, "run_times": {"this_property": ["r²SCAN+rVV10 single point with electric field gradients (22 atoms, 72 k-points): 49 s on 16 vCPUs (Intel Xeon).", "r²SCAN+rVV10 single point (22 atoms, 72 k-points): 32 s on 16 vCPUs (AMD EPYC).", "Together these used 22 vCPU-minutes."]}}